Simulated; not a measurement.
{"formula": "Zr6RhTe2", "space_group": "P-62m", "property": "relaxed structure and formation energy", "method": {"name": "r²SCAN", "program": "dft", "known_error": "On compounds other than oxides and halides in our tests, it missed measured formation enthalpies by 0.06 eV per atom and volumes by 1.6% on average. Its competing phases and elements may have used any of our builds. Put on one zero, their energies agreed within 0.13 meV per atom in nine of ten, but about one magnetic run in fifty ended in another state."}, "notes": ["A learned potential took the relaxation's first steps, and DFT finished it. No distortion of lower symmetry was looked for, except any that an order of spins or orbitals brings, so the crystal may be unstable against one.", "The values with spin–orbit coupling rest on a further run, with no atom moved. All the others leave it out.", "The hull is built from a list of measured and predicted phases of these elements, in the same method. Most of those were relaxed by a learned potential and then loosely by DFT, which in a few left the potential's cell as it was.", "In our tests the cohesive energies of 22 transition metals missed by 0.4 eV per atom on average, and a compound carries its elements' errors in proportion.", "The states at the Fermi level are averaged over about 0.1 eV.", "A label such as Zr1 counts that element's sites, in the structure's order.", "The formation energy is relative to ω-Zr (lower in r²SCAN than its usual form), fcc Rh and trigonal Te.", "Our list of phases has no other structure of this formula, so none was compared."], "values": {"formation_energy_eV_per_atom": -0.735, "energy_above_hull_meV_per_atom": 0, "cohesive_energy_eV_per_atom": 5.64, "band_gap_eV": 0.0, "states_at_fermi_level_per_eV_per_atom": 0.6, "unenhanced_sommerfeld_coefficient_mJ_per_K2_per_mol_of_atoms": 1.42, "density_g_per_cm3": 7.69, "volume_Å3_per_atom": 21.72, "magnetic_order": "none", "formation_energy_with_spin_orbit_eV_per_atom": -0.731, "band_gap_with_spin_orbit_eV": 0.0, "states_at_fermi_level_with_spin_orbit_per_eV_per_atom": 0.6, "dimensions_of_bonding": 3, "is_polar": false, "nearest_neighbours_Å": {"Zr–Rh": 2.67, "Zr–Te": 3.0}, "neighbours": {"Zr1": "4 Te at 3.00 Å, 1 Rh at 3.20 Å and 8 Zr (2 at 3.27, 4 at 3.34 and 2 at 3.68 Å)", "Zr2": "2 Rh at 2.67 Å (87° apart), 2 Te at 3.01 Å and 10 Zr (2 at 3.27, 6 at 3.34 and 2 at 3.68 Å)", "Rh": "9 Zr (6 at 2.67 and 3 at 3.20 Å)", "Te": "9 Zr (6 at 3.00 and 3 at 3.01 Å)"}, "shortest_distances_of_other_pairs_Å": {"Rh–Rh": 3.68}, "lowest_mixture_of_other_formulas": [{"formula": "Zr3Te", "space_group": "I-4", "share_of_atoms": 0.635, "formation_energy_eV_per_atom": -0.577, "structure_is_from": "the Materials Project"}, {"formula": "ZrRh", "space_group": "Pnma", "share_of_atoms": 0.222, "formation_energy_eV_per_atom": -0.871, "structure_is_from": "the Materials Project"}, {"formula": "Zr5Te4", "space_group": "I4/m", "share_of_atoms": 0.143, "formation_energy_eV_per_atom": -0.961, "structure_is_from": "the Materials Project"}], "energy_above_that_mixture_meV_per_atom": -38}, "structure": {"cell": {"a": 7.829, "c": 3.682}, "sites": [["Zr", "3f", 0.4083, 0, 0], ["Zr", "3g", 0.7538, 0, 0.5], ["Rh", "1a", 0, 0, 0], ["Te", "2d", "1/3", "2/3", 0.5]], "relaxed_in": "r²SCAN", "before_relaxation": {"source": "a calculated one, made by putting other elements into a structure from the Materials Project or the Crystallography Open Database and relaxing it with the learned potential PET-OMat", "space_group": "P-62m", "cell": {"a": 7.878, "c": 3.663}, "sites": [["Zr", "3f", 0.4065, 0, 0], ["Zr", "3g", 0.7526, 0, 0.5], ["Rh", "1a", 0, 0, 0], ["Te", "2d", "1/3", "2/3", 0.5]]}}, "notes_on_the_results": {"notes": ["Through its 4 Te, Zr1 shares edges with 8 Zr, and corners with 16 Zr (Zr–Te–Zr 68 to 142°). Through its 2 Te, Zr2 shares edges with 2 Zr, and corners with 12 Zr (Zr–Te–Zr 68 to 142°). That count leaves out Rh.", "The relaxed crystal is itself among the listed phases, one built by analogy with a form of Zr₆CoTe₂.", "No lower state came from starting with parallel or opposed spins."]}, "run_times": {"relaxation_and_ground_state": ["r²SCAN single point, 10 runs (9 atoms): from 9 s (250 k-points, light settings) to 57 s (250 k-points, spin-polarised, light settings) on 4 vCPUs (AMD EPYC), summing to 4.2 min.", "r²SCAN single point, 2 runs (18 atoms, spin-polarised, light settings): 15 s (5×5×5 k-mesh) and 42 s (180 k-points) on 16 vCPUs (AMD EPYC).", "r²SCAN relaxation (9 atoms, 250 k-points, 5 steps): 30 s on 4 vCPUs (AMD EPYC).", "r²SCAN single point with band energies (9 atoms, 275 k-points, bands at 132 k-points): 15 s on 16 vCPUs (AMD EPYC).", "r²SCAN single point with density of states (9 atoms, 128 k-points, 1,024-point k-mesh for the density of states): 20 s on 4 vCPUs (AMD EPYC).", "r²SCAN+SOC single point with density of states (9 atoms, 128 k-points, 1,024-point k-mesh for the density of states): 27 s on 16 vCPUs (AMD EPYC).", "Together these used 47 vCPU-minutes."]}}